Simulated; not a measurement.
{"formula": "Nb4W3Mo", "space_group": "Pmmm", "property": "orbital make-up of the electronic states", "method": {"name": "r²SCAN, with Löwdin's projections of the states", "program": "our DFT code", "known_error": "In our tests on 61 crystals, our DFT code and VASP agreed within 0.05 eV on a centre and 1 point on a share nine times in ten, but another choice of orbitals often changes a share by 10 to 60% of itself, and typically moves a centre by 0.1 eV, or by 0.3 for an early metal's d and 0.7 for a metal's p."}, "notes": ["Our DFT code projects the states on free atoms' orbitals, made orthogonal by Löwdin's method, and our own script averages over energy, so counts and shares are approximate.", "A shell's centre is the mean energy of the middle 80% of its filled states, over all its element's atoms, and its marks are the means around their 10% and 90% points. Its count includes its share of the bonds, so a formally empty shell has one too.", "Energies are from the Fermi level, and states are counted down to −17 eV. A shell may have gaps between its marks, so its centre is a mean and needn't be a level. Weight in a distant band can pull a mark far out, and the centre too.", "Densities of states are of both spins, and are converged to about 5%, except beside narrow peaks and in dips. Those at the Fermi level are averaged over about 0.1 eV, so beside a steep edge they take in its tail.", "The rest of the states lies in shells that aren't named, such as most elements' outer s, or in no orbital, as between the atoms. Most metals' empty p shells aren't projected on, so their neighbours' counts and shares take in part of that weight.", "These states are calculated without spin–orbit coupling, which would split W 5d."], "structure": {"cell": {"a": 3.227, "b": 4.56, "c": 9.117}, "sites": [["Nb", "1a", 0, 0, 0], ["Nb", "1c", 0, 0, 0.5], ["Nb", "2r", 0, 0.5, 0.2511], ["W", "1f", 0.5, 0.5, 0], ["W", "2s", 0.5, 0, 0.2495], ["Mo", "1h", 0.5, 0.5, 0.5]], "relaxed_in": "r²SCAN", "starting_structure": "a calculated one from the Alexandria database"}, "values": {"filled_shells": {"Nb 4d": {"electrons_per_atom": 4.2, "centre_eV": -2.11, "lower_mark_eV": -4.1, "upper_mark_eV": -0.5}, "W 5d": {"electrons_per_atom": 4.9, "centre_eV": -2.01, "lower_mark_eV": -3.9, "upper_mark_eV": -0.5}, "Mo 4d": {"electrons_per_atom": 5.3, "centre_eV": -1.95, "lower_mark_eV": -3.7, "upper_mark_eV": -0.5}}, "states_at_the_fermi_level_per_eV_per_atom": 0.58, "mean_states_per_eV_per_atom_in_ranges_from_the_fermi_level": {"−1.5 to 0 eV": 1.26, "−0.3 to 0 eV": 0.82, "0 to 0.3 eV": 0.5, "0 to 1.5 eV": 0.43}, "shares_at_the_fermi_level_percent": {"Nb 4d": 35, "W 5d": 34, "Mo 4d": 11, "the rest": 20}, "states_at_the_fermi_level_per_eV_per_atom_of_its_element": {"Nb 4d": 0.4, "W 5d": 0.53, "Mo 4d": 0.52}}, "ground_state": {"method": "r²SCAN", "program": "our DFT code", "energy_above_hull_meV_per_atom": 22, "magnetic_order": "none"}, "notes_on_the_results": {"notes": ["Within 1.5 eV of the Fermi level the density of states, per eV and atom and averaged over about 0.1 eV, is highest (1.80) at −0.75 eV. It stays above half of that from −2.38 to −0.18 eV, which reaches beyond those 1.5 eV. Within 1.5 eV of the Fermi level it is lowest (0.34) at +1.30 eV."]}, "run_times": {"this_property": ["Our DFT code, r²SCAN single point with density of states (8 atoms, 352 k-points, 2,400-point k-mesh for the density of states): 26 s on 16 vCPUs (AMD EPYC)."]}}